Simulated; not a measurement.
{"formula": "BN", "space_group": "P6_3/mmc", "property": "a dopant's or impurity's charge states, levels and formation energy", "of": {"defect": "P on B's site"}, "series": ["Guests on B's site in BN (P6_3/mmc)", "P on B's site in different crystals"], "results": {"r²SCAN+rVV10": {"method": {"name": "r²SCAN+rVV10 supercell at one k-point, searched from several starting structures in PBEsol, corrected for its size, and set against HSE06's band edges, with the energies of the states that are stable or nearly so from a larger supercell of 200 atoms", "program": "VASP 6.6.1 for the supercells and the alignment of the band edges, and our DFT code for the host's permittivities, gap in HSE06 and competing phases, with our own scripts for the search, the relaxations and the size correction", "known_error": "As it's run here, against 16 measured levels of s and p elements on a site (12 in Si or Ge), this method was 0.09 eV off on average, or 7% of the gap (34% at worst), where guessing mid-gap is 31% off. That passed our mark. It gave no value for 2 more. The tests of the method as it's run here weren't blind: the calculation, and our rules for which values count, were refined after results on those cases had been seen, though nothing was fitted to them. Formation energies were checked only for 8 interstitial 3d metals in Si, and were 0.43 eV (16%) from measured ones on average, and mostly too low.", "formation_energies": "They are VASP's, all raised by 0.07 eV, which is our DFT code's difference from it on single points at a charge of 0, each with its own elements. That is because VASP's PAW files here are lighter."}, "values": {"host_band_gap_in_HSE06_eV": 5.51, "stable_charges": [2, 1, 0], "transition_levels": [{"charges": "+2/+1", "above_valence_band_eV": 1.23, "below_conduction_band_eV": 4.29}, {"charges": "+1/0", "above_valence_band_eV": 1.68, "below_conduction_band_eV": 3.83}], "formation_energy_with_fermi_level_at_valence_band_top_eV": {"+2": -0.95, "+1": 0.28, "0": 1.96, "-1": 7.79}, "formation_energy_with_fermi_level_in_mid_gap_eV": 1.96, "growth_for_these_energies": {"favours_the_defect": "most", "chemical_potentials_from_elements_at_0_K_eV": {"P": 0.0, "B": -1.77}, "in_equilibrium_with": ["N₂ gas at 1000 K and 1 bar", "elemental P"]}, "unpaired_electrons": {"+2": 0, "+1": 1, "0": 0}, "capture_of_a_carrier": {"charge_before": 1, "captures": "electron", "zero_phonon_line_eV": 3.83, "relaxation_energy_eV": 1.05, "mean_phonon_energy_meV": 99, "huang_rhys_factor": 10.6, "classical_barrier_to_nonradiative_capture_eV": 1.86, "emission_peak_if_radiative_eV": 2.79, "emission_width_at_300_K_eV": 0.77}}, "bader_charges": {"method": "Bader's partition of r²SCAN+rVV10's density in our DFT code, on VASP's structures and spins, in units of e. They are usually much smaller than formal charges.", "by_the_cell's_charge": {"+2": {"guest": 3.61, "atom_that_it_replaces": 2.31, "nearest_neighbours": [{"element": "N", "count": 4, "mean_charge": -2.27, "in_the_perfect_crystal": -2.31}]}, "+1": {"guest": 2.81, "atom_that_it_replaces": 2.31, "nearest_neighbours": [{"element": "N", "count": 3, "mean_charge": -2.26, "in_the_perfect_crystal": -2.31}]}, "0": {"guest": 2.22, "atom_that_it_replaces": 2.31, "nearest_neighbours": [{"element": "N", "count": 3, "mean_charge": -2.28, "in_the_perfect_crystal": -2.31}]}}}, "second_code": {"method": "Our DFT code repeated the stable states in r²SCAN+rVV10 as single points on VASP's structures and spins, with its own PAW files and its own energies of the elements. It then searched each for a lower electronic state, with the spin free and the atoms held. The structures, the band edges, any change in a larger supercell and any hydrogen-like estimate are taken from the first calculation, so those aren't checked.", "levels_above_valence_band": {"(+2/+1)": {"VASP_eV": 1.23, "dft_eV": 1.24, "difference_as_percent_of_the_gap": 0.3}, "(+1/0)": {"VASP_eV": 1.68, "dft_eV": 1.65, "difference_as_percent_of_the_gap": -0.7}}, "formation_energy_from_the_elements_in_mid_gap": {"VASP_eV": 3.67, "dft_eV": 3.74, "difference_as_percent": 1.8}, "search_by_charge": {"+2": "It found no state more than 0.05 eV lower.", "+1": "It found no state more than 0.05 eV lower.", "0": "It found no state more than 0.05 eV lower."}}, "g0w0": {"method": "Our DFT code ran G₀W₀ from r²SCAN, without spin–orbit coupling, on the host's own cell, with a k-mesh of 6×6×2, and on the defect's closed shells, with the supercell's 96 sites and one k-point. A closed shell's quasiparticle gives the level with the atoms held, and our own code corrects that for the cell's size, taking its charge as a point. VASP's energy of the relaxation that follows is added where an electron leaves, and subtracted where one arrives. A level that takes several electrons at once is the mean of its steps. These levels weren't converged in the cell's size or checked against measurements, and a d or f level can depend strongly on the functional from which G₀W₀ starts.", "host's_gap_eV": 6.34, "levels": {"(+2/+1)": {"r²SCAN+rVV10's_level_as_percent_of_HSE06's_gap": 22, "G₀W₀'s_level_above_its_valence_band_eV": 1.64, "as_percent_of_its_gap": 26, "steps": [{"from_charge": 2, "to_charge": 1, "G₀W₀'s_level_with_the_atoms_held_eV": 3.94, "r²SCAN+rVV10's_relaxation_energy_eV": 2.29, "change_in_a_larger_supercell_eV": -0.02}]}, "(+1/0)": {"r²SCAN+rVV10's_level_as_percent_of_HSE06's_gap": 31, "G₀W₀'s_level_above_its_valence_band_eV": 1.87, "as_percent_of_its_gap": 30, "steps": [{"from_charge": 0, "to_charge": 1, "G₀W₀'s_level_with_the_atoms_held_eV": 1.11, "r²SCAN+rVV10's_relaxation_energy_eV": 0.82, "change_in_a_larger_supercell_eV": -0.06}]}}}}, "HSE06": {"method": {"name": "HSE06 supercell at one k-point, with the atoms relaxed from where r²SCAN+rVV10 left them after a search in PBEsol, and corrected for its size, with r²SCAN+rVV10's changes of energy in a larger supercell of 200 atoms", "program": "Our DFT code, after the semilocal runs in VASP 6.6.1, with our own scripts for the search, the relaxations and the size correction", "known_error": "As it's run here, against 18 measured levels of s and p elements on a site (13 in Si or Ge), this method was 0.08 eV off on average, or 9% of the gap (36% at worst), and mostly too high, where guessing mid-gap is 32% off. That passed our mark. The tests of the method as it's run here weren't blind: the calculation, and our rules for which values count, were refined after results on those cases had been seen, though nothing was fitted to them."}, "values": {"host_band_gap_eV": 5.51, "stable_charges": [2, 1, 0], "transition_levels": [{"charges": "+2/+1", "above_valence_band_eV": 1.34, "below_conduction_band_eV": 4.17}, {"charges": "+1/0", "above_valence_band_eV": 1.59, "below_conduction_band_eV": 3.92}], "capture_of_a_carrier": {"charge_before": 1, "captures": "electron", "zero_phonon_line_eV": 3.92, "relaxation_energy_eV": 1.03, "mean_phonon_energy_meV": 100, "huang_rhys_factor": 10.3, "classical_barrier_to_nonradiative_capture_eV": 2.02, "emission_peak_if_radiative_eV": 2.89, "emission_width_at_300_K_eV": 0.77}}}, "DD-RSH-CAM": {"method": {"name": "DD-RSH-CAM supercell at one k-point, with the atoms relaxed from where r²SCAN+rVV10 left them after a search in PBEsol, and corrected for its size, with r²SCAN+rVV10's changes of energy in a larger supercell of 200 atoms", "program": "Our DFT code, after the semilocal runs in VASP 6.6.1, with our own scripts for the search, the relaxations and the size correction", "known_error": "As it's run here, against 16 measured levels of s and p elements on a site (13 in Si or Ge), this method was 0.10 eV off on average, or 10% of the gap (42% at worst), and mostly too high, where guessing mid-gap is 31% off. That passed our mark. It gave no value for 2 more. The tests of the method as it's run here weren't blind: the calculation, and our rules for which values count, were refined after results on those cases had been seen, though nothing was fitted to them."}, "values": {"host_band_gap_eV": 6.73, "stable_charges": [2, 1, 0], "further_charges_may_be_stable": true, "transition_levels": [{"charges": "+2/+1", "above_valence_band_eV": 2.0, "below_conduction_band_eV": 4.73}, {"charges": "+1/0", "above_valence_band_eV": 2.35, "below_conduction_band_eV": 4.38}], "capture_of_a_carrier": {"charge_before": 1, "captures": "electron", "zero_phonon_line_eV": 4.38, "relaxation_energy_eV": 1.14, "mean_phonon_energy_meV": 103, "huang_rhys_factor": 11.1, "classical_barrier_to_nonradiative_capture_eV": 2.31, "emission_peak_if_radiative_eV": 3.24, "emission_width_at_300_K_eV": 0.82}}}}, "agreement": "The functionals r²SCAN+rVV10, HSE06 and DD-RSH-CAM agree that this defect can turn positive (a donor level), and that it is stable at a charge of +2, +1 and 0. A level counts here however deep it is, and needn't dope the crystal. Further charges may be stable in DD-RSH-CAM. Of the levels that can be compared, (+2/+1) differs most: r²SCAN+rVV10, HSE06 and DD-RSH-CAM put it 22%, 24% and 30% of the way up their gaps, and differ by 8% of the gap. These results aren't independent: the hybrids start from r²SCAN+rVV10's structures and spins, or from each other's, and try no other charge, and r²SCAN+rVV10 takes HSE06's band edges.", "formation_energy_from_the_elements_in_mid_gap": {"about": "The guest comes from its element at 0 K, and any atom that it replaces returns to its own, so no compound limits their chemical potentials. The Fermi level is in the middle of HSE06's gap, and each method has its own lowest charge there. The elements have r²SCAN's structures and magnetic orders in each method, but for weak moments and moves worth under 0.05 eV, and any change that r²SCAN found in a larger supercell is added in each. Unless it's noted otherwise, the r²SCAN and rev-vdW-DF2 values are VASP's, shifted by our DFT code's difference from it on single points in r²SCAN. The HSE06 value comes from the same code and supercells as its levels, with no dispersion forces. The rev-vdW-DF2 value comes from single points in VASP on r²SCAN's structures and spins, at each charge within 0.5 eV of the lowest in r²SCAN. HSE06's and rev-vdW-DF2's formation energies haven't been checked against measurements.", "r²SCAN+rVV10": {"program": "VASP, shifted towards our DFT code", "charge": 0, "energy_eV": 3.74}, "HSE06": {"program": "our DFT code", "charge": 0, "energy_eV": 3.81, "by_charge_with_fermi_level_at_valence_band_top_eV": {"+2": 0.88, "+1": 2.21, "0": 3.81}}, "rev-vdW-DF2": {"program": "VASP, shifted towards our DFT code", "charge": 0, "energy_eV": 3.71}, "agreement": {"on_the_sign": "they agree", "spread_eV": 0.1, "spread_as_percent_of_the_mean_size": 3}}, "explaining_quantities": {"about": "These are for the first supercell, and the charges that came out stable, except those whose energy is only an estimate. Each functional relaxes from the last one's structure, and stops once it's predicted to gain under 8 meV more (16 in r²SCAN, after its first step), so distances may be a few hundredths of an Å off its own minimum, or still the last one's. One k-point can split bonds that should be equal, by as much as 6% for a soft centre in a narrow gap, and so a splitting of that size doesn't show a real distortion. A guest's move off its site may be false too. Orbitals are Kohn–Sham ones at the supercell's one k-point, which misses the band edges, and count from that functional's own valence-band top with no correction for the cell's charge, so they aren't transition levels. The nearest atoms needn't all be bonded.", "host_band_edges_on_r²SCAN+rVV10's_structure_with_the_mean_potentials_aligned": {"r²SCAN+rVV10": {"valence_band_top_eV": 0.0, "conduction_band_bottom_eV": 4.76}, "HSE06": {"valence_band_top_eV": -0.55, "conduction_band_bottom_eV": 4.96}}, "host_static_permittivity_in_r²SCAN_principal_values": [3.2, 6.3, 6.3], "r²SCAN+rVV10": {"moments_and_shares": "within VASP's atomic spheres", "nearest_atoms_of_the_replaced_atom_Å": {"N": [1.44, 1.44, 1.44]}, "by_charge": {"+2": {"nearest_atoms_Å": {"N": [1.58, 1.58, 1.59, 1.86]}, "guest_off_its_site_Å": 0.75, "largest_move_of_a_host_atom_Å": 0.65, "the_cell's_moment_μB": 0, "highest_filled_orbital": {"eV": -0.16, "percent_on_the_guest": 0}, "lowest_empty_orbital": {"eV": 3.76, "percent_on_the_guest": 23}}, "+1": {"nearest_atoms_Å": {"N": [1.61, 1.61, 1.61]}, "guest_off_its_site_Å": 0.52, "largest_move_of_a_host_atom_Å": 0.21, "the_cell's_moment_μB": 1, "moment_on_the_guest_μB": 0.26, "highest_filled_orbital": {"eV": 0.49, "percent_on_the_guest": 29}, "lowest_empty_orbital": {"eV": 2.21, "percent_on_the_guest": 42}}, "0": {"nearest_atoms_Å": {"N": [1.69, 1.69, 1.69]}, "guest_off_its_site_Å": 0.64, "largest_move_of_a_host_atom_Å": 0.45, "the_cell's_moment_μB": 0, "highest_filled_orbital": {"eV": 1.19, "percent_on_the_guest": 36}, "lowest_empty_orbital": {"eV": 4.86, "percent_on_the_guest": 7}}}}, "HSE06": {"moments_and_shares": "Hirshfeld's and Voronoi's, in our DFT code", "nearest_atoms_of_the_replaced_atom_Å": {"N": [1.44, 1.44, 1.44]}, "by_charge": {"+2": {"nearest_atoms_Å": {"N": [1.6, 1.6, 1.6, 1.85]}, "guest_off_its_site_Å": 0.77, "largest_move_of_a_host_atom_Å": 0.64, "the_cell's_moment_μB": 0, "highest_filled_orbital": {"eV": -0.16, "percent_on_the_guest": 0}, "lowest_empty_orbital": {"eV": 4.59, "percent_on_the_guest": 14}}, "+1": {"nearest_atoms_Å": {"N": [1.62, 1.62, 1.62]}, "guest_off_its_site_Å": 0.51, "largest_move_of_a_host_atom_Å": 0.17, "the_cell's_moment_μB": 1, "moment_on_the_guest_μB": 0.45, "highest_filled_orbital": {"eV": 0.57, "percent_on_the_guest": 32}, "lowest_empty_orbital": {"eV": 2.93, "percent_on_the_guest": 43}}, "0": {"nearest_atoms_Å": {"N": [1.69, 1.69, 1.7]}, "guest_off_its_site_Å": 0.65, "largest_move_of_a_host_atom_Å": 0.4, "the_cell's_moment_μB": 0, "highest_filled_orbital": {"eV": 1.26, "percent_on_the_guest": 38}, "lowest_empty_orbital": {"eV": 5.63, "percent_on_the_guest": 9}}}}, "DD-RSH-CAM": {"moments_and_shares": "Hirshfeld's and Voronoi's, in our DFT code", "nearest_atoms_of_the_replaced_atom_Å": {"N": [1.44, 1.44, 1.44]}, "by_charge": {"+2": {"nearest_atoms_Å": {"N": [1.59, 1.59, 1.59, 1.84]}, "guest_off_its_site_Å": 0.77, "largest_move_of_a_host_atom_Å": 0.66, "the_cell's_moment_μB": 0, "highest_filled_orbital": {"eV": -0.16, "percent_on_the_guest": 0}, "lowest_empty_orbital": {"eV": 5.85, "percent_on_the_guest": 12}}, "+1": {"nearest_atoms_Å": {"N": [1.61, 1.61, 1.61]}, "guest_off_its_site_Å": 0.48, "largest_move_of_a_host_atom_Å": 0.16, "the_cell's_moment_μB": 1, "moment_on_the_guest_μB": 0.47, "highest_filled_orbital": {"eV": 0.64, "percent_on_the_guest": 34}, "lowest_empty_orbital": {"eV": 4.31, "percent_on_the_guest": 44}}, "0": {"nearest_atoms_Å": {"N": [1.68, 1.68, 1.68]}, "guest_off_its_site_Å": 0.6, "largest_move_of_a_host_atom_Å": 0.38, "the_cell's_moment_μB": 0, "highest_filled_orbital": {"eV": 1.5, "percent_on_the_guest": 40}, "lowest_empty_orbital": {"eV": 6.88, "percent_on_the_guest": 8}}, "-1": {"is_settled": false, "nearest_atoms_Å": {"N": [1.69, 1.72, 1.73]}, "guest_off_its_site_Å": 0.7, "largest_move_of_a_host_atom_Å": 0.37, "the_cell's_moment_μB": 1, "moment_on_the_guest_μB": 0.19, "highest_filled_orbital": {"eV": 5.54, "percent_on_the_guest": 18}, "lowest_empty_orbital": {"eV": 6.98, "percent_on_the_guest": 7}}}}}, "structure": {"host": {"relaxed_in": "r²SCAN+rVV10", "relaxed_by": "our DFT code", "cell": {"a": 2.501, "c": 6.529}, "sites": [["B", "2c", "1/3", "2/3", 0.25], ["N", "2d", "1/3", "2/3", 0.75]], "starting_structure": "a measured one from the Crystallography Open Database"}, "defect_in_r²SCAN+rVV10": {"supercell_vectors_Å": [[3.751, -6.497, 6.529], [-7.502, 0.0, 6.529], [-5.001, -8.662, 0.0]], "the_16_nearest_atoms_from_the_guest_by_charge_Å": {"+2": [["N", 1.3, -0.77, 0.46], ["N", -0.01, 1.52, 0.46], ["N", -1.32, -0.76, 0.46], ["N", -0.02, -0.01, -1.86], ["B", 1.28, 2.2, 0.65], ["B", 2.55, 0.0, 0.64], ["B", 1.26, -2.23, 0.65], ["B", -1.28, -2.22, 0.65], ["B", -1.3, 2.21, 0.64], ["B", -2.57, 0.01, 0.64], ["B", 1.29, -0.76, -2.3], ["B", -0.01, 1.5, -2.3], ["B", -1.31, -0.76, -2.31], ["N", 2.49, 1.44, 0.66], ["N", -2.52, 1.44, 0.65], ["N", -0.01, -2.9, 0.67]], "+1": [["N", 1.32, -0.76, 0.53], ["N", -1.31, -0.75, 0.55], ["N", 0.0, 1.52, 0.52], ["B", -1.27, -2.21, 0.57], ["B", 1.28, -2.21, 0.55], ["B", -2.55, 0.01, 0.56], ["B", 1.29, 2.21, 0.55], ["B", -1.28, 2.21, 0.55], ["B", 2.56, 0.01, 0.54], ["N", 0.0, -2.89, 0.53], ["N", -2.5, 1.45, 0.52], ["N", 2.51, 1.45, 0.52], ["N", 0.0, 0.0, -2.96], ["B", 1.26, -0.72, -2.88], ["B", -1.25, -0.72, -2.88], ["B", 0.0, 1.45, -2.88]], "0": [["N", 1.3, -0.76, 0.76], ["N", -1.31, -0.75, 0.75], ["N", -0.01, 1.5, 0.77], ["B", 1.25, 2.19, 0.76], ["B", 2.53, -0.01, 0.74], ["B", 1.27, -2.19, 0.72], ["B", -2.53, -0.01, 0.72], ["B", -1.27, 2.19, 0.74], ["B", -1.27, -2.19, 0.74], ["N", 2.5, 1.44, 0.69], ["N", -2.5, 1.44, 0.66], ["N", 0.0, -2.89, 0.67], ["N", 0.0, 0.0, -3.08], ["B", 1.24, -0.72, -2.87], ["B", 0.0, 1.43, -2.87], ["B", -1.25, -0.72, -2.88]]}}}, "notes": {"on all the methods": ["Charges from +2 to −2 were calculated, in a supercell of 96 atoms whose images lie 9.9 Å apart. There, at one mean-value k-point, away from Γ, VASP relaxed 43 defect structures with PBEsol, and then, with r²SCAN+rVV10, the best at each charge that the defect held. A relaxation stops, often at its first step in the second functional, once it is predicted to gain under 4 meV more in the first or 8 meV in the second (16 after its first step), and that gain is counted. One that runs out of steps may have up to 50 meV left. The size correction (after Kumagai and Oba) uses a static permittivity of 3.2 to 6.3 by axis. Of the structures in PBEsol, 24 began from random distortions, at charges of +2, +1, 0 and −1. Where PBEsol left other forms near the best there, the lowest few were relaxed in r²SCAN+rVV10 too. Last, four in PBEsol began from the best structure of a nearby charge. That stage found no clearly lower state that is counted.", "Each layer's mean position in its plane was held, since in a supercell one defect can make whole layers slide, as it couldn't in a large crystal.", "Only the nearest neighbours are listed, so longer bonds may be left out.", "Every value leaves out spin–orbit coupling, which in r²SCAN+rVV10 hardly changes the host's gap.", "The host was relaxed with its symmetry kept. On a coarser k-mesh that both codes took, VASP's gap with the supercell's PAW files differs from our DFT code's in HSE06 by −0.008 eV (−0.1%), and in DD-RSH-CAM by −0.008 eV (−0.1%).", "DD-RSH-CAM's share of exact exchange comes from the electronic permittivity in r²SCAN, and wasn't made self-consistent. Fitted to the screening in the random-phase approximation on r²SCAN's bands, its inverse range is 1.42 Å⁻¹.", "The search can still miss a lower structure. In 91 settled defects of a random sample, twelve further random starting structures at each charge that they held lowered the least energy at some Fermi level by over 0.1 eV in 11, in r²SCAN's first supercell. The median of those falls was 0.4 eV (17% of the gap), and the largest 1.9 eV. Counting unstable charges too, 27 of 424 states fell by over 0.1 eV. This record's values include no such further random structures.", "To scale any error here, 0.1 eV is 1.8% of this crystal's gap in HSE06. The tests and other runs of ours that the methods' notes cite mostly used earlier builds of the programs."], "on r²SCAN+rVV10": ["Aligned by the mean electrostatic potential, HSE06's valence-band top lies 0.55 eV below r²SCAN+rVV10's, and its conduction-band bottom 0.21 eV above r²SCAN+rVV10's, whose gap is 4.76 eV with the supercell's settings. Unless it is said below, a deep level stays put while those edges move, so its depth changes by that edge's shift.", "With r²SCAN+rVV10, VASP also relaxed the states that are stable or nearly so in a larger supercell, of 200 atoms whose images lie 12.5 Å apart, and corrected them likewise. That changed their energies by +0.05 eV at +2, +0.03 eV at +1 and −0.03 eV at 0. The results include those changes, while the structures and the relaxation that follows a capture are the first cell's. Any other charge takes the change of the nearest one that was repeated. Counting from the valence-band top, the first cell alone gave (+2/+1) at 1.25 eV; (+1/0) at 1.74 eV.", "No negative state was found to be stable in the gap (though the crossing (0/−1) lies only 0.32 eV inside the conduction band).", "At a charge of +2, it has 4 N at 1.58 to 1.86 Å, where B had 3 N at 1.44 Å, and lies 0.8 Å off the site. At a charge of +1, with one unpaired electron and 41% of the atoms' spin on one P, it has 3 N at 1.61 Å, where B had 3 N at 1.44 Å, and lies 0.5 Å off the site. At a charge of 0, it has 3 N at 1.69 Å, where B had 3 N at 1.44 Å, and lies 0.6 Å off the site.", "At a charge of +1 the defect can capture an electron from the conduction-band bottom, which frees 3.83 eV. The atoms then move, by 1.9 amu^½ Å in mass-weighted distance, and give 1.05 eV to phonons, so the emission peaks at 2.79 eV. Of that relaxation, 0.13 eV is the correction for the cell's size, mostly for the ions' polarisation beyond it. The motion and its forces are only those within the cell. By the forces that set off that motion, the phonons' mean energy is 99 meV, and so the Huang–Rhys factor is 11. That makes the band 0.76 eV wide at half its height in the cold, and 0.77 eV at 300 K. The two states' parabolas cross 1.9 eV up, which is the classical barrier to capture without light. Any error in HSE06's gap passes into these energies. Stiff modes rule the phonons' mean energy, so the Huang–Rhys factor is a lower bound. In our tests of an earlier version of this method in GaN, emission peaks were 0.15 to 0.9 eV too low, or 4 to 26% of its gap.", "With the Fermi level at the valence-band top, the formation energy is 14.42 eV at a charge of −2. By these runs that charge is never stable, and in a larger cell the defect may not keep it.", "N₂ is taken as no richer than at 1000 K and 1 bar, and all else is at 0 K. With the Fermi level less than 0.47 eV above the valence-band top its energy is below zero, so it would form until it had pushed the Fermi level back.", "At a charge of −1, where it isn't stable, the last carriers may be the band's own, which only so small a cell holds near the defect. The size correction reaches 1.8 eV in the first supercell, so the energy at a charge of +2 is less sure. HSE06 often makes so wide a gap too narrow, by a few tenths of an eV or, in the widest, by over 2 eV, so levels may lie further from one edge or both than is given, and one just inside the true gap may be missed. The edges' error also passes into the formation energies of charged states, and of those with a shallow or localised carrier.", "The chemical potentials rest on energies at 0 K in r²SCAN+rVV10, by our DFT code, of the elements, the host and any competing phases, each relaxed within its symmetry and searched for lower magnetic states in small cells. Those phases were picked from lists of known and predicted crystals by earlier calculations and learned potentials' estimates, so one may have been missed. Unmeasured cells that seem to be only the host with a little of the guest weren't counted."], "on HSE06": ["Our DFT code then relaxed the perfect cell and five of the defect's structures in HSE06, on the same lattice but without dispersion forces. The perfect cell's atoms hardly moved. The valence-band top is the perfect cell's highest level, moved by HSE06's step from its k-point to the true top, and the gap of 5.5 eV is HSE06's by our DFT code.", "At each structure's end our DFT code searched for a lower electronic state, with the net spin free. The atoms were held in that search, so it can miss a state that is lower only once they have moved. For the states that count it found none more than 0.03 eV lower.", "With r²SCAN+rVV10, VASP also relaxed the states that are stable or nearly so in a larger supercell, of 200 atoms whose images lie 12.5 Å apart, and corrected them likewise. That changed their energies by +0.05 eV at +2, +0.03 eV at +1 and −0.03 eV at 0. HSE06 wasn't run in that cell, and its energies at those charges are given the same changes. Any other charge takes the change of the nearest one that was repeated.", "As the Fermi level rises through the gap, the defect's charge goes from +2 to +1, then 0. (+2/+1) lies 1.34 eV above the valence-band top and 4.17 eV below the conduction-band bottom. (+1/0) lies 1.59 eV above the valence-band top and 3.92 eV below the conduction-band bottom. No negative state was found to be stable in the gap (though the crossing (0/−1) lies only 0.19 eV inside the conduction band).", "Counting from the valence-band top, the study from r²SCAN+rVV10's energies, in the same gap, has (+2/+1) at 1.23 eV; (+1/0) at 1.68 eV.", "At a charge of +2, it has 4 N at 1.60 to 1.85 Å, where B had 3 N at 1.44 Å, and lies 0.8 Å off the site. At a charge of +1, with one unpaired electron and 45% of the atoms' spin on one P, it has 3 N at 1.62 Å, where B had 3 N at 1.44 Å, and lies 0.5 Å off the site. At a charge of 0, it has 3 N at 1.69 Å, where B had 3 N at 1.44 Å, and lies 0.6 Å off the site.", "The defect's own relaxation in HSE06 gained 0.03 eV at +2, 0.01 eV at +1, 0.01 eV at 0, 0.02 eV at −1 and 0.03 eV at −2.", "At a charge of +1 the defect can capture an electron from the conduction-band bottom, which frees 3.92 eV. The atoms then move, by 1.7 amu^½ Å in mass-weighted distance, and give 1.03 eV to phonons, so the emission peaks at 2.89 eV. Of that relaxation, 0.13 eV is the correction for the cell's size, mostly for the ions' polarisation beyond it. The motion and its forces are only those within the cell. By the forces that set off that motion, the phonons' mean energy is 100 meV, and so the Huang–Rhys factor is 10. That makes the band 0.76 eV wide at half its height in the cold, and 0.77 eV at 300 K. The two states' parabolas cross 2.0 eV up, which is the classical barrier to capture without light. Any error in HSE06's gap passes into these energies. Stiff modes rule the phonons' mean energy, so the Huang–Rhys factor is a lower bound. This hybrid's light, as it's calculated here, wasn't checked against measurement.", "HSE06 often makes so wide a gap too narrow, by a few tenths of an eV or, in the widest, by over 2 eV, so levels may lie further from one edge or both than is given, and one just inside the true gap may be missed."], "on DD-RSH-CAM": ["Our DFT code then relaxed the perfect cell and five of the defect's structures in DD-RSH-CAM, on the same lattice but without dispersion forces. The perfect cell's atoms hardly moved. The valence-band top is the perfect cell's highest level, moved by DD-RSH-CAM's step from its k-point to the true top, and the gap of 6.7 eV is DD-RSH-CAM's by our DFT code. DD-RSH-CAM's share of exact exchange falls from 100% at short range to 26% at long range, which is the inverse of the crystal's electronic permittivity, and is half way between at 0.3 Å.", "A charge of −1 isn't counted, since its last carriers may belong to the host, and stay near the defect only in so small a cell. But it may be a real state of the defect.", "At each structure's end our DFT code searched for a lower electronic state, with the net spin free. The atoms were held in that search, so it can miss a state that is lower only once they have moved. For the states that count it found none more than 0.03 eV lower.", "With r²SCAN+rVV10, VASP also relaxed the states that are stable or nearly so in a larger supercell, of 200 atoms whose images lie 12.5 Å apart, and corrected them likewise. That changed their energies by +0.05 eV at +2, +0.03 eV at +1 and −0.03 eV at 0. DD-RSH-CAM wasn't run in that cell, and its energies at those charges are given the same changes. Any other charge takes the change of the nearest one that was repeated.", "As the Fermi level rises through the gap, the defect's charge seems to go from +2 to +1, then 0, then −1. (+2/+1) lies 2.00 eV above the valence-band top and 4.73 eV below the conduction-band bottom. (+1/0) lies 2.35 eV above the valence-band top and 4.38 eV below the conduction-band bottom. (0/−1) isn't settled, and came out 6.57 eV above the valence-band top and 0.16 eV below the conduction-band bottom.", "Counting from the valence-band top, the study from r²SCAN+rVV10's energies, in HSE06's gap of 5.5 eV, has (+2/+1) at 1.23 eV; (+1/0) at 1.68 eV. That puts (+2/+1) 4.29 eV and (+1/0) 3.83 eV below HSE06's conduction-band bottom.", "At a charge of +2, it has 4 N at 1.59 to 1.84 Å, where B had 3 N at 1.44 Å, and lies 0.8 Å off the site. At a charge of +1, with one unpaired electron and 47% of the atoms' spin on one P, it has 3 N at 1.61 Å, where B had 3 N at 1.44 Å, and lies 0.5 Å off the site. At a charge of 0, it has 3 N at 1.68 Å, where B had 3 N at 1.44 Å, and lies 0.6 Å off the site. At a charge of −1, with one unpaired electron, it has 3 N at 1.69 to 1.73 Å, where B had 3 N at 1.44 Å, and lies 0.7 Å off the site.", "The defect's own relaxation in DD-RSH-CAM gained 0.03 eV at +2, 0.02 eV at +1, 0.03 eV at 0, 0.03 eV at −1 and 0.04 eV at −2.", "At a charge of +1 the defect can capture an electron from the conduction-band bottom, which frees 4.38 eV. The atoms then move, by 1.7 amu^½ Å in mass-weighted distance, and give 1.14 eV to phonons, so the emission peaks at 3.24 eV. Of that relaxation, 0.14 eV is the correction for the cell's size, mostly for the ions' polarisation beyond it. The motion and its forces are only those within the cell. By the forces that set off that motion, the phonons' mean energy is 103 meV, and so the Huang–Rhys factor is 11. That makes the band 0.80 eV wide at half its height in the cold, and 0.82 eV at 300 K. The two states' parabolas cross 2.3 eV up, which is the classical barrier to capture without light. Any error in DD-RSH-CAM's gap passes into these energies. Stiff modes rule the phonons' mean energy, so the Huang–Rhys factor is a lower bound. This hybrid's light, as it's calculated here, wasn't checked against measurement."]}, "run_times": ["HSE06 single point, with a search for lower states, in our DFT code (96 atoms): 127 s on 8 vCPUs (AMD EPYC).", "HSE06 relaxation, with a search for lower states, in our DFT code, 6 runs (96 atoms): 59 to 578 s each on 8 vCPUs (AMD EPYC, Intel Xeon).", "HSE06 band edges of the host in our DFT code (4 atoms): 4 s on 16 vCPUs (AMD EPYC).", "DD-RSH-CAM single point, with a search for lower states, in our DFT code (96 atoms): 214 s on 8 vCPUs (AMD EPYC).", "DD-RSH-CAM relaxation, with a search for lower states, in our DFT code, 6 runs (96 atoms): 92 to 898 s each on 8 vCPUs (AMD EPYC).", "DD-RSH-CAM band edges of the host in our DFT code (4 atoms): 5 s on 16 vCPUs (AMD EPYC).", "HSE06 single point, with a search for lower states, in our DFT code (96 atoms): 8 s on one H200.", "DD-RSH-CAM single point, with a search for lower states, in our DFT code (96 atoms): 10 s on one H200.", "HSE06 single point of a reference in our DFT code, 2 runs (4 to 12 atoms): 19 to 54 s each on 8 vCPUs (AMD EPYC, Intel Xeon).", "r²SCAN+rVV10 single point, with a search for lower states, in our DFT code, 4 runs (96 atoms): 48 to 82 s each on 8 vCPUs (AMD EPYC).", "r²SCAN+rVV10 single point of a reference in our DFT code, 2 runs (4 to 12 atoms): 4 to 7 s each on 8 vCPUs (AMD EPYC).", "G₀W₀ of the host in our DFT code (4 atoms): 4 s on 32 vCPUs (AMD EPYC).", "G₀W₀ of a doped supercell in our DFT code, 2 runs (96 atoms): 44 to 112 s each on 16 vCPUs (AMD EPYC)."]}